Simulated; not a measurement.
{"formula": "Sc3CrAl3Si2", "space_group": "P-62m", "property": "magnetocrystalline anisotropy and orbital moments", "method": {"name": "r²SCAN with spin–orbit coupling, in the projected form, by second variation, summed by tetrahedra", "program": "dft", "known_error": "On 20 ferromagnetic metals in our tests, given their measured structures and orders, it had the measured easy direction for 16 and the anisotropy constant within a factor of two for 10, but another order can reverse its sign. r²SCAN has no unique form for spins that can tilt. On 60 random magnets with small cells, in the DFT code but with smearing, older PAW data and coarser k-meshes, the spin–orbit part in its multicollinear form, which we trust less, differed from the projected form's by a median of 21%, and had the other sign for 6. In the projected form, second variation came within 10% of self-consistent runs for 56 of the 58 of those that had both."}, "notes": ["The anisotropy is for 0 K, and includes the dipolar energy. We haven't tested the orbital moments against measurements.", "The remaining notes are on the crystal's structure and ground state.", "r²SCAN puts the magnetic metals Cr, Fe and Co too low in energy beside many of their compounds, so one that has been made can seem unstable, most of all where that element is among its competing phases.", "r²SCAN can give a metal moments that are too large, or that the real one lacks, and can choose the wrong order."], "caution": "The crystal's structure or ground state is in some doubt; see the notes after the results.", "structure": {"cell": {"a": 6.624, "c": 4.083}, "sites": [["Sc", "3f", 0.4221, 0, 0], ["Cr", "1a", 0, 0, 0], ["Al", "3g", 0.7548, 0, 0.5], ["Si", "2d", "1/3", "2/3", 0.5]], "relaxed_in": "r²SCAN", "starting_structure": "a calculated one from the Alexandria database"}, "values": {"anisotropy_constant_MJ_per_m3": 0.015, "anisotropy_energy_meV_per_magnetic_atom": 0.014, "easy_axis": "a", "hard_axis": "[120]", "direction_is_clear_of_the_k_point_error": true, "orbital_moments_μB": {"spins along a": {"Sc": -0.002, "Cr": -0.003}, "spins along c": {"Sc": -0.002, "Cr": -0.009}}}, "ground_state": {"method": "r²SCAN", "program": "dft", "energy_above_hull_meV_per_atom": 25, "magnetic_order": "antiferromagnetic", "kind_of_order_is_decided_in_this_method": false}, "notes_on_the_results": {"notes": ["In the calculated order, spins are parallel out to 4.08 Å, and opposed in 2/3 of the Cr–Cr pairs at 6.62 Å and in 2/3 at 7.78 Å. The real crystal's pattern can be another.", "Spin–orbit coupling is added to the collinear state by second variation. In r²SCAN the spin moments within atomic spheres are Sc ±0.09 and ±0.02; Cr ±2.81; Al ±0.03 μB.", "The easiest direction is a. Spins along c cost 0.0141 meV per magnetic atom more, and along [120], the hardest, 0.0284. The barrier between the first two is K = 0.0145 MJ/m³, to within about 0.0012 from the k-points and how they are summed. The order has less symmetry than the crystal, and this is for the domain whose spins are reversed by the shortest step along [110] and kept by that along a.", "In meV per magnetic atom, the energy along c less that along a is made of +0.0283 from spin–orbit coupling in second variation with smearing, +0.0001 from removing the smearing and −0.0143 from the dipolar fields between the atoms (without a sample's shape). Half the change in each element's spin–orbit energy is Sc −0.0124, Cr +0.0546, Al −0.0087, Si −0.0048. That splits what two elements cause together equally between them, and would add up to the first part if second order were exact.", "Orbital moments are means over a site's atoms, projected on orthogonalised (Löwdin) atomic orbitals, in second variation, and positive where parallel to the atom's spin.", "The dipolar part is summed over the spin density of the run without spin–orbit coupling. It leaves out each atom's field on itself, taking an atom to be all the points that lie nearest to it. With touching spheres as the atoms, it would be −0.0091 meV per magnetic atom, in place of −0.0143.", "In its projected form, r²SCAN sees the spin density only along the direction that is being tested, so a tilt of the spins away from that direction has no exchange field.", "The finest k-mesh has 1,296 points. The directions' energies are summed on it by tetrahedra, which have no smearing but converge more slowly with the k-mesh. The density, the spin and orbital moments and the elements' shares have a Gaussian smearing of 0.1 eV. The PAW data and the cutoff, of 528 eV, are the defaults of the DFT code.", "The remaining notes are on the crystal's structure and ground state.", "The magnetic order is undecided, since the lowest states are too close to rank with confidence."]}, "run_times": {"this_property": ["r²SCAN single point (18 atoms, 162 k-points, spin-polarised): 29 s on 8 vCPUs (Intel Xeon).", "NumPy and SciPy, dipolar sum over the spin density: 6 s on 8 vCPUs (Intel Xeon).", "r²SCAN single point with force-theorem magnetic anisotropy, continued from the converged state (18 atoms, 162 k-points, 1,296-point k-mesh for the non-self-consistent bands, spin-polarised): 7.5 min on 8 vCPUs (Intel Xeon).", "Together these used 65 vCPU-minutes."]}}